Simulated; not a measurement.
{"formula": "CaSO4", "space_group": "Pnma", "property": "refractive index and optical absorption", "method": {"name": "r²SCAN by independent particles, moved to HSE06's gap, without excitons, local fields, phonons or spin–orbit coupling", "program": "dft", "known_error": "In our tests on 54 crystals with direct gaps over 1.2 eV, it missed the refractive index measured below the gap by 3% on average, while Abbe numbers were about a quarter too high, and absorption near the edge was often only half the measured."}, "notes": ["The onsets share the error of HSE06's gap. In our tests on 19 crystals other than halides to which it gave over 6 eV, HSE06 missed the measured gap, mostly an edge of absorption, by 0.65 eV on average, and was usually too narrow.", "The remaining notes are on the crystal's structure and ground state.", "A crystal with this formula and space group has been made, but this one began from another, predicted structure, and needn't have the same arrangement of atoms.", "The gap in r²SCAN is typically 20 to 30% too narrow, by our tests."], "caution": "The crystal's structure or ground state is in some doubt; see the notes after the results.", "values": {"refractive_index_at_long_wavelengths": 1.67, "electronic_permittivity": 2.77, "refractive_index_at_589_nm": 1.68, "refractive_index_at_589_nm_by_polarisation": {"along a": 1.69, "along b": 1.67, "along c": 1.67}, "birefringence_at_long_wavelengths": 0.023, "birefringence_at_589_nm": 0.024, "abbe_number": 79, "onset_of_direct_absorption_at_1_per_μm_eV": 8.33, "onset_above_band_gap_eV": 0.19, "onset_of_direct_absorption_at_10_per_μm_eV": 8.73, "direct_absorption_at_589_nm_per_μm": 0, "efficiency_of_an_ideal_solar_cell_0.5_μm_thick_by_direct_absorption_percent": 0.0}, "measured": ["Measured on CaSO4 (anhydrite, Cmcm): electronic permittivity 2.5 (polycrystal, at optical frequencies).", "Measured on CaSO4 (anhydrite, Cmcm): electronic permittivity 2.5 (polycrystal, optical frequencies).", "Measured on CaSO4 (Cmcm): refractive index 1.57 (anhydrous).", "Measured on CaSO4 (γ-anhydrite (soluble anhydrite, anhydrite III), hexagonal, P6222): refractive index 1.5 (at 589 nm, in the basal plane, varies with preparation).", "Measured on CaSO4 (γ, P6222): refractive index 1.548 (at 589 nm, along c).", "Measured on CaSO4 (anhydrite, Cmcm): refractive index 1.569 (at 589 nm).", "Measured on CaSO4 (γ-anhydrite (soluble anhydrite, hexagonal), P6222): refractive index 1.5 (at 589 nm, in the basal plane, varies with preparation method and temperature).", "Measured on CaSO4 (γ-anhydrite (soluble anhydrite, anhydrite III), hexagonal, P6222): refractive index 1.56 (at 589 nm, along c, varies with preparation).", "Measured on CaSO4 (phase not stated): refractive index 1.57 (single crystal, visible light, dry salt).", "Measured on CaSO4 (P6222): refractive index 1.505 (at 589 nm, in the basal plane, uniaxial form).", "Measured on CaSO4 (anhydrite, Cmcm): size of the birefringence 0.044 (at 589 nm).", "Measured on CaSO4 (anhydrite, Cmcm): size of the birefringence 0.044 (single crystal, average value for the natural mineral)."], "structure": {"cell": {"a": 7.811, "b": 5.299, "c": 6.825}, "sites": [["Ca", "4c", 0.1923, 0.25, 0.1784], ["S", "4c", 0.0531, 0.25, 0.6772], ["O", "4c", 0.1992, 0.25, 0.5401], ["O", "4c", 0.3885, 0.25, 0.9251], ["O", "8d", 0.0638, 0.0208, 0.8029]], "relaxed_in": "r²SCAN", "starting_structure": "a calculated one from the Alexandria database"}, "ground_state": {"method": "r²SCAN", "program": "dft", "energy_above_hull_meV_per_atom": 44, "magnetic_order": "none"}, "notes_on_the_results": {"notes": ["Every transition is moved up by 1.17 eV, which makes the least direct gap 8.17 eV, as in HSE06. The band gap in HSE06 is 8.14 eV, and without phonons nothing is absorbed between the two.", "The transition across r²SCAN's least direct gap, at Γ, is forbidden or nearly so: its Kane energy 2|p|²/m is under 0.01 eV. The first transition at that point whose mean Kane energy is 1 eV or more lies 0.54 eV higher.", "Some polarisation reaches 1 per μm at 8.24 eV, and at 8.65 eV all of them do, a spread of 0.41 eV. By axis, it is first reached at 8.64 eV along a, 8.24 eV along b and 8.65 eV along c.", "Up to 15 eV, the mean ε₂, smoothed by 0.1 eV, has peaks of 2.5 at 9.3 eV and 5.4 at 12.0 eV.", "The remaining notes are on the crystal's structure and ground state.", "The crystal's relaxation moved far from the starting structure.", "The crystal lies 44 meV per atom above another structure of this formula, a measured one (COD 9017811) in space group Cmcm."]}, "run_times": {"this_property": ["HSE06 single point with band energies (24 atoms, 24 k-points, bands at 7 k-points): 28 s on 16 vCPUs (Intel Xeon).", "r²SCAN single point with independent-particle optics (24 atoms, 60 k-points, 30-point k-mesh for the optics, 173 bands, k·p interpolation between the k-points): 3.2 min on 4 vCPUs (Intel Xeon).", "r²SCAN single point with independent-particle optics (24 atoms, 60 k-points, 1 k-point for the optics, 70 empty bands): 39 s on 4 vCPUs (Intel Xeon).", "Together these used 23 vCPU-minutes."]}}